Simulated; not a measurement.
{"formula": "TaGa3", "space_group": "I4/mmm", "property": "electric field gradients and quadrupole couplings", "method": {"name": "r²SCAN", "program": "dft", "known_error": "In our tests on 74 crystals, 83 quadrupole couplings of various elements lay typically 10% from the measured ones, and within 25% four times in five, though small ones can be far off."}, "notes": ["The gradients are for atoms at rest. Vzz is the tensor's principal value of largest size. A coupling is the size of eQVzz/h, for the isotope's tabulated quadrupole moment Q (Stone, IAEA, INDC(NDS)-0833, 2021). A site's number counts its element's sites in the structure's order.", "Spin–orbit coupling is left out, which can move the gradients at and beside Ta. In our tests it moved some heavy elements' by next to nothing, and Bi's in Bi₂Se₃ by over half."], "caution": "Some of these results are doubtful; see the notes after them.", "structure": {"cell": {"a": 3.789, "c": 8.668}, "sites": [["Ta", "2a", 0, 0, 0], ["Ga", "2b", 0, 0, 0.5], ["Ga", "4d", 0, 0.5, 0.25]], "relaxed_in": "r²SCAN", "starting_structure": "a calculated one from the Materials Project"}, "values": {"sites": {"Ta": {"Vzz_1e21_V_per_m2": -15.7, "asymmetry": 0.0, "isotope": "181Ta", "quadrupole_coupling_size_MHz": 1205, "highest_NQR_line_MHz": 258}, "Ga1": {"Vzz_1e21_V_per_m2": 13.9, "asymmetry": 0.0, "Vzz_axis": "along c", "isotope": "69Ga", "quadrupole_coupling_size_MHz": 57.3, "highest_NQR_line_MHz": 28.7}, "Ga2": {"Vzz_1e21_V_per_m2": -2.3, "asymmetry": 0.0, "Vzz_axis": "along c", "isotope": "69Ga", "quadrupole_coupling_size_MHz": 9.52, "highest_NQR_line_MHz": 4.76}}}, "ground_state": {"method": "r²SCAN", "program": "dft", "energy_above_hull_meV_per_atom": 5, "magnetic_order": "none"}, "notes_on_the_results": {"notes": ["By Löwdin's projections, Ga1's p orbital along the axis of Vzz holds 0.49 electrons, and the two across it 0.76 each on average; Ga2's p orbital along the axis of Vzz holds 0.78 electrons, and the two across it 0.70 each on average. These counts move charge from anions to cations, so they compare only between sites with like neighbours, and to about 0.03 electron. They can explain a change of tens of percent in a gradient, but no smaller one.", "At Ta, a coarser mesh of k-points may change the gradient by up to a quarter, or by 0.04 × 10²¹ V/m² where it is small."]}, "run_times": {"this_property": ["r²SCAN single point with electric field gradients (4 atoms, 16,200 k-points): 12 s on 16 vCPUs (AMD EPYC).", "r²SCAN single point with electric field gradients (4 atoms, 6,912 k-points): 19 s on 4 vCPUs (AMD EPYC).", "r²SCAN single point (4 atoms, 3,888 k-points): 22 s on 4 vCPUs (Intel Xeon).", "Together these used 5.9 vCPU-minutes."]}}